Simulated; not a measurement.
{"formula": "C14H11ClF3N", "space_group": "P-1", "property": "Bader charges", "method": {"name": "r²SCAN+rVV10, with Bader's analysis of the density", "program": "our DFT code", "known_error": "In our tests on over 100 crystals, our DFT code's and VASP's mean charges of an element differed by 0.01 e in the median, and by about 0.3 e at most, in perchlorates, where our DFT code's match a calculation with all the electrons."}, "notes": ["Sites are numbered by element in the order of the structure's list, and are given only where an element's atoms differ by 0.05 e or more.", "A Bader charge is not an oxidation state: in a salt it's usually smaller, and in an alloy it also counts how the atoms share the space.", "Our own script averages the atoms' charges, and gives any maximum of the density on a bond between two like atoms of a non-metal or metalloid to those atoms.", "The remaining notes are on the crystal's structure and ground state.", "In a crystal of molecules, the gap in r²SCAN+rVV10 was typically 35 to 45% narrower than by G₀W₀ in our tests."], "structure": {"cell": {"a": 4.919, "b": 7.336, "c": 16.857, "alpha": 91.68, "beta": 91.49, "gamma": 93.91}, "sites": [["C", "2i", 0.0345, 0.2205, 0.31], ["C", "2i", 0.0253, 0.4267, 0.6319], ["C", "2i", 0.0707, 0.5756, 0.1095], ["C", "2i", 0.0617, 0.9471, 0.1274], ["C", "2i", 0.1202, 0.3315, 0.9306], ["C", "2i", 0.1575, 0.4656, 0.4054], ["C", "2i", 0.1458, 0.6717, 0.7276], ["C", "2i", 0.1856, 0.2884, 0.3767], ["C", "2i", 0.1822, 0.4936, 0.6985], ["C", "2i", 0.2545, 0.8599, 0.1696], ["C", "2i", 0.2618, 0.6693, 0.1619], ["C", "2i", 0.3655, 0.1668, 0.4205], ["C", "2i", 0.3758, 0.3791, 0.7357], ["C", "2i", 0.4559, 0.5637, 0.203], ["H", "2i", 0.057, 0.0823, 0.2879], ["H", "2i", 0.0454, 0.0932, 0.1288], ["H", "2i", 0.0668, 0.4286, 0.101], ["H", "2i", 0.0484, 0.289, 0.6089], ["H", "2i", 0.2761, 0.5191, 0.4569], ["H", "2i", 0.2662, 0.079, 0.95], ["H", "2i", 0.2578, 0.7259, 0.7805], ["H", "2i", 0.2766, 0.3958, 0.9703], ["H", "2i", 0.4035, 0.9421, 0.206], ["H", "2i", 0.3819, 0.2415, 0.7101], ["H", "2i", 0.4606, 0.4248, 0.1792], ["N", "2i", 0.1212, 0.1495, 0.9204], ["Cl", "2i", 0.4147, 0.7861, 0.937], ["F", "2i", 0.2399, 0.0928, 0.4835], ["F", "2i", 0.4388, 0.0253, 0.3745], ["F", "2i", 0.4032, 0.7436, 0.5507]], "relaxed_in": "r²SCAN+rVV10", "starting_structure": "a measured one from the Crystallography Open Database"}, "values": {"mean_charges_e": {"C": 0.19, "H": 0.14, "N": -1.36, "Cl": -0.79, "F": -0.68}, "charges_of_unlike_sites_e": {"C1": -0.02, "C2": -0.02, "C3": 0.03, "C4": 0.49, "C5": 0.49, "C6": -0.01, "C7": -0.03, "C8": 0.0, "C9": 0.0, "C10": 0.01, "C11": 0.01, "C12": 1.83, "C13": -0.04, "C14": -0.03, "H1": 0.06, "H2": 0.15, "H3": 0.12, "H4": 0.07, "H5": 0.09, "H6": 0.52, "H7": 0.09, "H8": 0.17, "H9": 0.08, "H10": 0.05, "H11": 0.1}, "mean_basin_volumes_Å3": {"C": 10.0, "H": 5.9, "N": 13.2, "Cl": 32.9, "F": 15.4}}, "ground_state": {"method": "r²SCAN+rVV10", "program": "our DFT code", "energy_above_hull_meV_per_atom": 221, "magnetic_order": "none"}, "notes_on_the_results": {"notes": ["The remaining notes are on the crystal's structure and ground state.", "Its volume ends 5% smaller than in the measured structure from which it began. The calculation leaves out thermal and zero-point expansion."]}, "run_times": {"this_property": ["Our DFT code, r²SCAN+rVV10 single point with Bader charges (60 atoms, 70 k-points): 44 s on 16 vCPUs (AMD EPYC)."]}}